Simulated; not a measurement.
{"series": "A molecule breaks one of a surface atom's bonds (the proton's relay: none; the surface: Si(100)-(2×1), with one H on each dimer atom; the site: 1; the bond: to *Si (a back bond); the atom's end groups: F; the atom's bonds to the solid: 3)", "what_changes": "the etchant", "about": "These values are gathered from the members' own records, and the series may have further members that aren't given here. A pair of members is compared in the methods that have both. The methods disagree on it if two put it in opposite orders, each by more than any stated margin, and it's otherwise too close to tell if one is within that margin. Signs are counted likewise. A percentage is null where the mean size is within the margin. Agreement between methods doesn't show that they're right.", "quantities": [{"quantity": "the barrier from the lowest earlier minimum on the surface to the saddle, in eV", "methods_and_checks": [{"for": ["F₂", "H₂O₂"], "about": "Plane-wave PAW DFT on slabs in the DFT code, with no zero-point terms. A learned potential proposed the structures, r²SCAN+rVV10 converged them, and any other method is a single point on those. Where 17 saddles from the same search were set against experiments, mostly for small molecules on silicon and metals, r²SCAN+rVV10's energy from the gas was off by 0.38 eV on average (70% of their mean size), and too low in 16. Against seven measured activation energies of eliminations from silanes, halodisilanes and germanes in the gas, r²SCAN+rVV10 with zero-point terms was off by 0.18 eV on average (8%), and missed our mark on the changes between like reactions (0.28 eV off, or about 100% of their mean size). On those molecules ωB97M-V (7%) and CCSD(T) (5%) met our marks. The highest step of one atom's removal didn't predict the measured activation energies of eight whole etches of Si and SiO₂, and missed our mark. Three of those, all by halogens or their atoms, had a stage for which no path to a stable product was found, and the other five were off by 0.8 eV on average (about 80%). RPBE has no dispersion term, so can put a state that dispersion binds, as it does a large adsorbed molecule, far too high. The methods' agreement is therefore also counted without it."}, {"for": ["HCl", "HF", "H₂O"], "about": "Plane-wave PAW DFT on slabs in the DFT code, with no zero-point terms. A learned potential proposed the structures, r²SCAN+rVV10 converged them, and any other method is a single point on those. Where 17 saddles from the same search were set against experiments, mostly for small molecules on silicon and metals, r²SCAN+rVV10's energy from the gas was off by 0.38 eV on average (70% of their mean size), and too low in 16. Against seven measured activation energies of eliminations from silanes, halodisilanes and germanes in the gas, r²SCAN+rVV10 with zero-point terms was off by 0.18 eV on average (8%), and missed our mark on the changes between like reactions (0.28 eV off, or about 100% of their mean size). On those molecules ωB97M-V (7%) and CCSD(T) (5%) met our marks. The highest step of one atom's removal didn't predict the measured activation energies of eight whole etches of Si and SiO₂, and missed our mark. Three of those, all by halogens or their atoms, had a stage for which no path to a stable product was found, and the other five were off by 0.8 eV on average (about 80%). RPBE has no dispersion term, so can put a state that dispersion binds, as it does a large adsorbed molecule, far too high. The methods' agreement is therefore also counted without it. A value “on a cluster” is a hybrid's on the slab, corrected to the named method on a cluster that is cut from it, and so isn't independent of that hybrid's."}], "members": [{"member": "F₂", "note": "No path was found. A search for the etchant's first reaction there has a record of its own."}, {"member": "HCl", "note": "Its own record lists a doubt.", "r²SCAN+rVV10": 1.32, "CCSD(T) on a cluster": 1.61, "HSE06-D3(BJ)": 1.44, "rev-vdW-DF2": 1.25, "RPBE": 1.57, "ωB97M-V": 1.53}, {"member": "HF", "note": "Its own record lists a doubt.", "r²SCAN+rVV10": 1.56, "CCSD(T) on a cluster": 1.91, "HSE06-D3(BJ)": 1.72, "rev-vdW-DF2": 1.51, "RPBE": 1.59, "ωB97M-V": 1.79}, {"member": "H₂O", "note": "Its own record lists a doubt.", "r²SCAN+rVV10": 1.4, "CCSD(T) on a cluster": 1.66, "HSE06-D3(BJ)": 1.46, "rev-vdW-DF2": 1.37, "RPBE": 1.49, "ωB97M-V": 1.55}, {"member": "H₂O₂", "note": "No path was found. A search for the etchant's first reaction there has a record of its own."}], "agreement": {"margin": 0.03, "all methods but CCSD(T) on a cluster and RPBE": {"on_each_member's_sign": {"agree": 3, "disagree": 0}, "on_each_pair's_order": {"agree": 2, "disagree": 0, "too_close_to_tell": 1}}, "all methods": {"on_each_member's_sign": {"agree": 3, "disagree": 0}, "on_each_pair's_order": {"agree": 1, "disagree": 1, "too_close_to_tell": 1}}, "HSE06-D3(BJ) against r²SCAN+rVV10": {"on_each_member's_sign": {"agree": 3, "disagree": 0}, "on_each_pair's_order": {"agree": 2, "disagree": 0, "too_close_to_tell": 1}, "mean_difference": 0.113, "mean_absolute_difference_as_percent_of_the_mean_size": 7.9, "mean_absolute_difference_in_changes_between_members_as_percent_of_their_mean_size": 41.7}, "rev-vdW-DF2 against r²SCAN+rVV10": {"on_each_member's_sign": {"agree": 3, "disagree": 0}, "on_each_pair's_order": {"agree": 3, "disagree": 0}, "mean_difference": -0.05, "mean_absolute_difference_as_percent_of_the_mean_size": 3.5, "mean_absolute_difference_in_changes_between_members_as_percent_of_their_mean_size": 16.7}, "ωB97M-V against r²SCAN+rVV10": {"on_each_member's_sign": {"agree": 3, "disagree": 0}, "on_each_pair's_order": {"agree": 2, "disagree": 0, "too_close_to_tell": 1}, "mean_difference": 0.197, "mean_absolute_difference_as_percent_of_the_mean_size": 13.8, "mean_absolute_difference_in_changes_between_members_as_percent_of_their_mean_size": 33.3}, "CCSD(T) on a cluster against r²SCAN+rVV10": {"on_each_member's_sign": {"agree": 3, "disagree": 0}, "on_each_pair's_order": {"agree": 3, "disagree": 0}, "mean_difference": 0.3, "mean_absolute_difference_as_percent_of_the_mean_size": 21.0, "mean_absolute_difference_in_changes_between_members_as_percent_of_their_mean_size": 37.5}, "RPBE against r²SCAN+rVV10": {"on_each_member's_sign": {"agree": 3, "disagree": 0}, "on_each_pair's_order": {"agree": 1, "disagree": 1, "too_close_to_tell": 1}, "mean_difference": 0.123, "mean_absolute_difference_as_percent_of_the_mean_size": 8.6, "mean_absolute_difference_in_changes_between_members_as_percent_of_their_mean_size": 91.7}}}, {"quantity": "the largest rise on the whole way from the reactants to the products, any desorption included, in eV", "methods_and_checks": [{"for": ["F₂", "H₂O₂"], "about": "Plane-wave PAW DFT on slabs in the DFT code, with no zero-point terms. A learned potential proposed the structures, r²SCAN+rVV10 converged them, and any other method is a single point on those. Where 17 saddles from the same search were set against experiments, mostly for small molecules on silicon and metals, r²SCAN+rVV10's energy from the gas was off by 0.38 eV on average (70% of their mean size), and too low in 16. Against seven measured activation energies of eliminations from silanes, halodisilanes and germanes in the gas, r²SCAN+rVV10 with zero-point terms was off by 0.18 eV on average (8%), and missed our mark on the changes between like reactions (0.28 eV off, or about 100% of their mean size). On those molecules ωB97M-V (7%) and CCSD(T) (5%) met our marks. The highest step of one atom's removal didn't predict the measured activation energies of eight whole etches of Si and SiO₂, and missed our mark. Three of those, all by halogens or their atoms, had a stage for which no path to a stable product was found, and the other five were off by 0.8 eV on average (about 80%). RPBE has no dispersion term, so can put a state that dispersion binds, as it does a large adsorbed molecule, far too high. The methods' agreement is therefore also counted without it."}, {"for": ["HCl", "HF", "H₂O"], "about": "Plane-wave PAW DFT on slabs in the DFT code, with no zero-point terms. A learned potential proposed the structures, r²SCAN+rVV10 converged them, and any other method is a single point on those. Where 17 saddles from the same search were set against experiments, mostly for small molecules on silicon and metals, r²SCAN+rVV10's energy from the gas was off by 0.38 eV on average (70% of their mean size), and too low in 16. Against seven measured activation energies of eliminations from silanes, halodisilanes and germanes in the gas, r²SCAN+rVV10 with zero-point terms was off by 0.18 eV on average (8%), and missed our mark on the changes between like reactions (0.28 eV off, or about 100% of their mean size). On those molecules ωB97M-V (7%) and CCSD(T) (5%) met our marks. The highest step of one atom's removal didn't predict the measured activation energies of eight whole etches of Si and SiO₂, and missed our mark. Three of those, all by halogens or their atoms, had a stage for which no path to a stable product was found, and the other five were off by 0.8 eV on average (about 80%). RPBE has no dispersion term, so can put a state that dispersion binds, as it does a large adsorbed molecule, far too high. The methods' agreement is therefore also counted without it. A value “on a cluster” is a hybrid's on the slab, corrected to the named method on a cluster that is cut from it, and so isn't independent of that hybrid's."}], "members": [{"member": "F₂", "note": "No path was found. A search for the etchant's first reaction there has a record of its own."}, {"member": "HCl", "note": "Its own record lists a doubt.", "r²SCAN+rVV10": 1.32, "CCSD(T) on a cluster": 1.61, "HSE06-D3(BJ)": 1.44, "rev-vdW-DF2": 1.25, "RPBE": 1.67, "ωB97M-V": 1.53}, {"member": "HF", "note": "Its own record lists a doubt.", "r²SCAN+rVV10": 1.56, "CCSD(T) on a cluster": 1.91, "HSE06-D3(BJ)": 1.72, "rev-vdW-DF2": 1.51, "RPBE": 1.59, "ωB97M-V": 1.79}, {"member": "H₂O", "note": "Its own record lists a doubt.", "r²SCAN+rVV10": 1.4, "CCSD(T) on a cluster": 1.66, "HSE06-D3(BJ)": 1.46, "rev-vdW-DF2": 1.37, "RPBE": 1.54, "ωB97M-V": 1.55}, {"member": "H₂O₂", "note": "No path was found. A search for the etchant's first reaction there has a record of its own."}], "agreement": {"margin": 0.03, "all methods but CCSD(T) on a cluster and RPBE": {"on_each_member's_sign": {"agree": 3, "disagree": 0}, "on_each_pair's_order": {"agree": 2, "disagree": 0, "too_close_to_tell": 1}}, "all methods": {"on_each_member's_sign": {"agree": 3, "disagree": 0}, "on_each_pair's_order": {"agree": 1, "disagree": 2}}, "HSE06-D3(BJ) against r²SCAN+rVV10": {"on_each_member's_sign": {"agree": 3, "disagree": 0}, "on_each_pair's_order": {"agree": 2, "disagree": 0, "too_close_to_tell": 1}, "mean_difference": 0.113, "mean_absolute_difference_as_percent_of_the_mean_size": 7.9, "mean_absolute_difference_in_changes_between_members_as_percent_of_their_mean_size": 41.7}, "rev-vdW-DF2 against r²SCAN+rVV10": {"on_each_member's_sign": {"agree": 3, "disagree": 0}, "on_each_pair's_order": {"agree": 3, "disagree": 0}, "mean_difference": -0.05, "mean_absolute_difference_as_percent_of_the_mean_size": 3.5, "mean_absolute_difference_in_changes_between_members_as_percent_of_their_mean_size": 16.7}, "ωB97M-V against r²SCAN+rVV10": {"on_each_member's_sign": {"agree": 3, "disagree": 0}, "on_each_pair's_order": {"agree": 2, "disagree": 0, "too_close_to_tell": 1}, "mean_difference": 0.197, "mean_absolute_difference_as_percent_of_the_mean_size": 13.8, "mean_absolute_difference_in_changes_between_members_as_percent_of_their_mean_size": 33.3}, "CCSD(T) on a cluster against r²SCAN+rVV10": {"on_each_member's_sign": {"agree": 3, "disagree": 0}, "on_each_pair's_order": {"agree": 3, "disagree": 0}, "mean_difference": 0.3, "mean_absolute_difference_as_percent_of_the_mean_size": 21.0, "mean_absolute_difference_in_changes_between_members_as_percent_of_their_mean_size": 37.5}, "RPBE against r²SCAN+rVV10": {"on_each_member's_sign": {"agree": 3, "disagree": 0}, "on_each_pair's_order": {"agree": 1, "disagree": 2}, "mean_difference": 0.173, "mean_absolute_difference_as_percent_of_the_mean_size": 12.1, "mean_absolute_difference_in_changes_between_members_as_percent_of_their_mean_size": 133.3}}}, {"quantity": "the saddle's energy from the gas, in eV", "methods_and_checks": [{"for": ["F₂", "H₂O₂"], "about": "Plane-wave PAW DFT on slabs in the DFT code, with no zero-point terms. A learned potential proposed the structures, r²SCAN+rVV10 converged them, and any other method is a single point on those. Where 17 saddles from the same search were set against experiments, mostly for small molecules on silicon and metals, r²SCAN+rVV10's energy from the gas was off by 0.38 eV on average (70% of their mean size), and too low in 16. Against seven measured activation energies of eliminations from silanes, halodisilanes and germanes in the gas, r²SCAN+rVV10 with zero-point terms was off by 0.18 eV on average (8%), and missed our mark on the changes between like reactions (0.28 eV off, or about 100% of their mean size). On those molecules ωB97M-V (7%) and CCSD(T) (5%) met our marks. The highest step of one atom's removal didn't predict the measured activation energies of eight whole etches of Si and SiO₂, and missed our mark. Three of those, all by halogens or their atoms, had a stage for which no path to a stable product was found, and the other five were off by 0.8 eV on average (about 80%). RPBE has no dispersion term, so can put a state that dispersion binds, as it does a large adsorbed molecule, far too high. The methods' agreement is therefore also counted without it."}, {"for": ["HCl", "HF", "H₂O"], "about": "Plane-wave PAW DFT on slabs in the DFT code, with no zero-point terms. A learned potential proposed the structures, r²SCAN+rVV10 converged them, and any other method is a single point on those. Where 17 saddles from the same search were set against experiments, mostly for small molecules on silicon and metals, r²SCAN+rVV10's energy from the gas was off by 0.38 eV on average (70% of their mean size), and too low in 16. Against seven measured activation energies of eliminations from silanes, halodisilanes and germanes in the gas, r²SCAN+rVV10 with zero-point terms was off by 0.18 eV on average (8%), and missed our mark on the changes between like reactions (0.28 eV off, or about 100% of their mean size). On those molecules ωB97M-V (7%) and CCSD(T) (5%) met our marks. The highest step of one atom's removal didn't predict the measured activation energies of eight whole etches of Si and SiO₂, and missed our mark. Three of those, all by halogens or their atoms, had a stage for which no path to a stable product was found, and the other five were off by 0.8 eV on average (about 80%). RPBE has no dispersion term, so can put a state that dispersion binds, as it does a large adsorbed molecule, far too high. The methods' agreement is therefore also counted without it. A value “on a cluster” is a hybrid's on the slab, corrected to the named method on a cluster that is cut from it, and so isn't independent of that hybrid's."}], "members": [{"member": "F₂", "note": "No path was found. A search for the etchant's first reaction there has a record of its own."}, {"member": "HCl", "note": "Its own record lists a doubt.", "r²SCAN+rVV10": 1.06, "CCSD(T) on a cluster": 1.33, "HSE06-D3(BJ)": 1.14, "rev-vdW-DF2": 1.0, "RPBE": 1.67, "ωB97M-V": 1.24}, {"member": "HF", "note": "Its own record lists a doubt.", "r²SCAN+rVV10": 1.17, "CCSD(T) on a cluster": 1.57, "HSE06-D3(BJ)": 1.39, "rev-vdW-DF2": 1.17, "RPBE": 1.53, "ωB97M-V": 1.41}, {"member": "H₂O", "note": "Its own record lists a doubt.", "r²SCAN+rVV10": 1.05, "CCSD(T) on a cluster": 1.31, "HSE06-D3(BJ)": 1.16, "rev-vdW-DF2": 1.07, "RPBE": 1.54, "ωB97M-V": 1.18}, {"member": "H₂O₂", "note": "No path was found. A search for the etchant's first reaction there has a record of its own."}], "agreement": {"margin": 0.03, "all methods but CCSD(T) on a cluster and RPBE": {"on_each_member's_sign": {"agree": 3, "disagree": 0}, "on_each_pair's_order": {"agree": 2, "disagree": 1}}, "all methods": {"on_each_member's_sign": {"agree": 3, "disagree": 0}, "on_each_pair's_order": {"agree": 0, "disagree": 2, "too_close_to_tell": 1}}, "HSE06-D3(BJ) against r²SCAN+rVV10": {"on_each_member's_sign": {"agree": 3, "disagree": 0}, "on_each_pair's_order": {"agree": 2, "disagree": 0, "too_close_to_tell": 1}, "mean_difference": 0.137, "mean_absolute_difference_as_percent_of_the_mean_size": 12.5, "mean_absolute_difference_in_changes_between_members_as_percent_of_their_mean_size": 116.7}, "rev-vdW-DF2 against r²SCAN+rVV10": {"on_each_member's_sign": {"agree": 3, "disagree": 0}, "on_each_pair's_order": {"agree": 2, "disagree": 0, "too_close_to_tell": 1}, "mean_difference": -0.0133, "mean_absolute_difference_as_percent_of_the_mean_size": 2.4, "mean_absolute_difference_in_changes_between_members_as_percent_of_their_mean_size": 66.7}, "ωB97M-V against r²SCAN+rVV10": {"on_each_member's_sign": {"agree": 3, "disagree": 0}, "on_each_pair's_order": {"agree": 2, "disagree": 0, "too_close_to_tell": 1}, "mean_difference": 0.183, "mean_absolute_difference_as_percent_of_the_mean_size": 16.8, "mean_absolute_difference_in_changes_between_members_as_percent_of_their_mean_size": 91.7}, "CCSD(T) on a cluster against r²SCAN+rVV10": {"on_each_member's_sign": {"agree": 3, "disagree": 0}, "on_each_pair's_order": {"agree": 2, "disagree": 0, "too_close_to_tell": 1}, "mean_difference": 0.31, "mean_absolute_difference_as_percent_of_the_mean_size": 28.4, "mean_absolute_difference_in_changes_between_members_as_percent_of_their_mean_size": 116.7}, "RPBE against r²SCAN+rVV10": {"on_each_member's_sign": {"agree": 3, "disagree": 0}, "on_each_pair's_order": {"agree": 0, "disagree": 1, "too_close_to_tell": 2}, "mean_difference": 0.487, "mean_absolute_difference_as_percent_of_the_mean_size": 44.5, "mean_absolute_difference_in_changes_between_members_as_percent_of_their_mean_size": 208.3}}}, {"quantity": "the reaction energy, in eV", "methods_and_checks": [{"for": ["F₂", "H₂O₂"], "about": "Plane-wave PAW DFT on slabs in the DFT code, with no zero-point terms. A learned potential proposed the structures, r²SCAN+rVV10 converged them, and any other method is a single point on those. Where 17 saddles from the same search were set against experiments, mostly for small molecules on silicon and metals, r²SCAN+rVV10's energy from the gas was off by 0.38 eV on average (70% of their mean size), and too low in 16. Against seven measured activation energies of eliminations from silanes, halodisilanes and germanes in the gas, r²SCAN+rVV10 with zero-point terms was off by 0.18 eV on average (8%), and missed our mark on the changes between like reactions (0.28 eV off, or about 100% of their mean size). On those molecules ωB97M-V (7%) and CCSD(T) (5%) met our marks. The highest step of one atom's removal didn't predict the measured activation energies of eight whole etches of Si and SiO₂, and missed our mark. Three of those, all by halogens or their atoms, had a stage for which no path to a stable product was found, and the other five were off by 0.8 eV on average (about 80%). RPBE has no dispersion term, so can put a state that dispersion binds, as it does a large adsorbed molecule, far too high. The methods' agreement is therefore also counted without it."}, {"for": ["HCl", "HF", "H₂O"], "about": "Plane-wave PAW DFT on slabs in the DFT code, with no zero-point terms. A learned potential proposed the structures, r²SCAN+rVV10 converged them, and any other method is a single point on those. Where 17 saddles from the same search were set against experiments, mostly for small molecules on silicon and metals, r²SCAN+rVV10's energy from the gas was off by 0.38 eV on average (70% of their mean size), and too low in 16. Against seven measured activation energies of eliminations from silanes, halodisilanes and germanes in the gas, r²SCAN+rVV10 with zero-point terms was off by 0.18 eV on average (8%), and missed our mark on the changes between like reactions (0.28 eV off, or about 100% of their mean size). On those molecules ωB97M-V (7%) and CCSD(T) (5%) met our marks. The highest step of one atom's removal didn't predict the measured activation energies of eight whole etches of Si and SiO₂, and missed our mark. Three of those, all by halogens or their atoms, had a stage for which no path to a stable product was found, and the other five were off by 0.8 eV on average (about 80%). RPBE has no dispersion term, so can put a state that dispersion binds, as it does a large adsorbed molecule, far too high. The methods' agreement is therefore also counted without it. A value “on a cluster” is a hybrid's on the slab, corrected to the named method on a cluster that is cut from it, and so isn't independent of that hybrid's."}], "members": [{"member": "F₂", "note": "Its own record lists a doubt. A search for the etchant's first reaction there has a record of its own.", "r²SCAN+rVV10": -7.27, "HSE06-D3(BJ)": -6.99, "rev-vdW-DF2": -6.88, "RPBE": -6.21, "ωB97M-V": -7.4}, {"member": "HCl", "note": "Its own record lists a doubt.", "r²SCAN+rVV10": -0.46, "CCSD(T) on a cluster": -0.39, "HSE06-D3(BJ)": -0.38, "rev-vdW-DF2": -0.39, "RPBE": 0.1, "ωB97M-V": -0.51}, {"member": "HF", "note": "Its own record lists a doubt.", "r²SCAN+rVV10": -0.87, "CCSD(T) on a cluster": -0.79, "HSE06-D3(BJ)": -0.64, "rev-vdW-DF2": -0.74, "RPBE": -0.33, "ωB97M-V": -0.89}, {"member": "H₂O", "note": "Its own record lists a doubt.", "r²SCAN+rVV10": -0.44, "CCSD(T) on a cluster": -0.38, "HSE06-D3(BJ)": -0.26, "rev-vdW-DF2": -0.34, "RPBE": 0.13, "ωB97M-V": -0.48}, {"member": "H₂O₂", "note": "Its own record lists a doubt. A search for the etchant's first reaction there has a record of its own.", "r²SCAN+rVV10": -4.61, "HSE06-D3(BJ)": -4.38, "rev-vdW-DF2": -4.27, "RPBE": -3.45, "ωB97M-V": -4.74}], "agreement": {"margin": 0.03, "all methods but RPBE and CCSD(T) on a cluster": {"on_each_member's_sign": {"agree": 5, "disagree": 0}, "on_each_pair's_order": {"agree": 9, "disagree": 0, "too_close_to_tell": 1}}, "all methods": {"on_each_member's_sign": {"agree": 3, "disagree": 2}, "on_each_pair's_order": {"agree": 9, "disagree": 0, "too_close_to_tell": 1}}, "HSE06-D3(BJ) against r²SCAN+rVV10": {"on_each_member's_sign": {"agree": 5, "disagree": 0}, "on_each_pair's_order": {"agree": 9, "disagree": 0, "too_close_to_tell": 1}, "mean_difference": 0.2, "mean_absolute_difference_as_percent_of_the_mean_size": 7.3, "mean_absolute_difference_in_changes_between_members_as_percent_of_their_mean_size": 2.5}, "rev-vdW-DF2 against r²SCAN+rVV10": {"on_each_member's_sign": {"agree": 5, "disagree": 0}, "on_each_pair's_order": {"agree": 9, "disagree": 0, "too_close_to_tell": 1}, "mean_difference": 0.206, "mean_absolute_difference_as_percent_of_the_mean_size": 7.5, "mean_absolute_difference_in_changes_between_members_as_percent_of_their_mean_size": 4.9}, "ωB97M-V against r²SCAN+rVV10": {"on_each_member's_sign": {"agree": 5, "disagree": 0}, "on_each_pair's_order": {"agree": 9, "disagree": 0, "too_close_to_tell": 1}, "mean_difference": -0.074, "mean_absolute_difference_as_percent_of_the_mean_size": 2.7, "mean_absolute_difference_in_changes_between_members_as_percent_of_their_mean_size": 1.7}, "RPBE against r²SCAN+rVV10": {"on_each_member's_sign": {"agree": 3, "disagree": 2}, "on_each_pair's_order": {"agree": 9, "disagree": 0, "too_close_to_tell": 1}, "mean_difference": 0.778, "mean_absolute_difference_as_percent_of_the_mean_size": 28.5, "mean_absolute_difference_in_changes_between_members_as_percent_of_their_mean_size": 9.8}, "CCSD(T) on a cluster against r²SCAN+rVV10": {"on_each_member's_sign": {"agree": 3, "disagree": 0}, "on_each_pair's_order": {"agree": 2, "disagree": 0, "too_close_to_tell": 1}, "mean_difference": 0.07, "mean_absolute_difference_as_percent_of_the_mean_size": 11.9, "mean_absolute_difference_in_changes_between_members_as_percent_of_their_mean_size": 4.7}}}, {"quantity": "the adsorption energy, in eV", "methods_and_checks": [{"for": ["HCl", "HF", "H₂O"], "about": "Plane-wave PAW DFT on slabs in the DFT code, with no zero-point terms. A learned potential proposed the structures, r²SCAN+rVV10 converged them, and any other method is a single point on those. Where 17 saddles from the same search were set against experiments, mostly for small molecules on silicon and metals, r²SCAN+rVV10's energy from the gas was off by 0.38 eV on average (70% of their mean size), and too low in 16. Against seven measured activation energies of eliminations from silanes, halodisilanes and germanes in the gas, r²SCAN+rVV10 with zero-point terms was off by 0.18 eV on average (8%), and missed our mark on the changes between like reactions (0.28 eV off, or about 100% of their mean size). On those molecules ωB97M-V (7%) and CCSD(T) (5%) met our marks. The highest step of one atom's removal didn't predict the measured activation energies of eight whole etches of Si and SiO₂, and missed our mark. Three of those, all by halogens or their atoms, had a stage for which no path to a stable product was found, and the other five were off by 0.8 eV on average (about 80%). RPBE has no dispersion term, so can put a state that dispersion binds, as it does a large adsorbed molecule, far too high. The methods' agreement is therefore also counted without it. A value “on a cluster” is a hybrid's on the slab, corrected to the named method on a cluster that is cut from it, and so isn't independent of that hybrid's."}, {"for": ["H₂O₂"], "about": "Plane-wave PAW DFT on slabs in the DFT code, with no zero-point terms. A learned potential proposed the structures, r²SCAN+rVV10 converged them, and any other method is a single point on those. Where 17 saddles from the same search were set against experiments, mostly for small molecules on silicon and metals, r²SCAN+rVV10's energy from the gas was off by 0.38 eV on average (70% of their mean size), and too low in 16. Against seven measured activation energies of eliminations from silanes, halodisilanes and germanes in the gas, r²SCAN+rVV10 with zero-point terms was off by 0.18 eV on average (8%), and missed our mark on the changes between like reactions (0.28 eV off, or about 100% of their mean size). On those molecules ωB97M-V (7%) and CCSD(T) (5%) met our marks. The highest step of one atom's removal didn't predict the measured activation energies of eight whole etches of Si and SiO₂, and missed our mark. Three of those, all by halogens or their atoms, had a stage for which no path to a stable product was found, and the other five were off by 0.8 eV on average (about 80%). RPBE has no dispersion term, so can put a state that dispersion binds, as it does a large adsorbed molecule, far too high. The methods' agreement is therefore also counted without it."}], "members": [{"member": "HCl", "note": "Its own record lists a doubt.", "r²SCAN+rVV10": -0.26, "CCSD(T) on a cluster": -0.28, "HSE06-D3(BJ)": -0.3, "rev-vdW-DF2": -0.25, "RPBE": 0.1, "ωB97M-V": -0.29}, {"member": "HF", "note": "Its own record lists a doubt.", "r²SCAN+rVV10": -0.39, "CCSD(T) on a cluster": -0.34, "HSE06-D3(BJ)": -0.33, "rev-vdW-DF2": -0.34, "RPBE": -0.07, "ωB97M-V": -0.38}, {"member": "H₂O", "note": "Its own record lists a doubt.", "r²SCAN+rVV10": -0.35, "CCSD(T) on a cluster": -0.34, "HSE06-D3(BJ)": -0.31, "rev-vdW-DF2": -0.3, "RPBE": 0.06, "ωB97M-V": -0.37}, {"member": "H₂O₂", "note": "Its own record lists a doubt. A search for the etchant's first reaction there has a record of its own.", "r²SCAN+rVV10": -0.4, "HSE06-D3(BJ)": -0.35, "rev-vdW-DF2": -0.35, "RPBE": 0.1, "ωB97M-V": -0.41}], "agreement": {"margin": 0.03, "all methods but CCSD(T) on a cluster and RPBE": {"on_each_member's_sign": {"agree": 4, "disagree": 0}, "on_each_pair's_order": {"agree": 2, "disagree": 0, "too_close_to_tell": 4}}, "all methods": {"on_each_member's_sign": {"agree": 1, "disagree": 3}, "on_each_pair's_order": {"agree": 0, "disagree": 1, "too_close_to_tell": 5}}, "HSE06-D3(BJ) against r²SCAN+rVV10": {"on_each_member's_sign": {"agree": 4, "disagree": 0}, "on_each_pair's_order": {"agree": 2, "disagree": 0, "too_close_to_tell": 4}, "mean_difference": 0.0275, "mean_absolute_difference_as_percent_of_the_mean_size": 13.6, "mean_absolute_difference_in_changes_between_members_as_percent_of_their_mean_size": 67.4}, "rev-vdW-DF2 against r²SCAN+rVV10": {"on_each_member's_sign": {"agree": 4, "disagree": 0}, "on_each_pair's_order": {"agree": 5, "disagree": 0, "too_close_to_tell": 1}, "mean_difference": 0.04, "mean_absolute_difference_as_percent_of_the_mean_size": 11.4, "mean_absolute_difference_in_changes_between_members_as_percent_of_their_mean_size": 26.1}, "ωB97M-V against r²SCAN+rVV10": {"on_each_member's_sign": {"agree": 4, "disagree": 0}, "on_each_pair's_order": {"agree": 4, "disagree": 0, "too_close_to_tell": 2}, "mean_difference": -0.0125, "mean_absolute_difference_as_percent_of_the_mean_size": 5.0, "mean_absolute_difference_in_changes_between_members_as_percent_of_their_mean_size": 28.3}, "RPBE against r²SCAN+rVV10": {"on_each_member's_sign": {"agree": 1, "disagree": 3}, "on_each_pair's_order": {"agree": 3, "disagree": 1, "too_close_to_tell": 2}, "mean_difference": 0.397, "mean_absolute_difference_as_percent_of_the_mean_size": 113.6, "mean_absolute_difference_in_changes_between_members_as_percent_of_their_mean_size": 128.3}, "CCSD(T) on a cluster against r²SCAN+rVV10": {"on_each_member's_sign": {"agree": 3, "disagree": 0}, "on_each_pair's_order": {"agree": 2, "disagree": 0, "too_close_to_tell": 1}, "mean_difference": 0.0133, "mean_absolute_difference_as_percent_of_the_mean_size": 8.0, "mean_absolute_difference_in_changes_between_members_as_percent_of_their_mean_size": 53.8}}}]}